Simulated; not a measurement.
{"formula": "MgVP2O7", "space_group": "P2_1/c", "property": "relaxed structure and formation energy", "method": {"name": "r²SCAN+U (U = 1 eV on V)", "program": "dft", "known_error": "On oxides and halides with a U in our tests, it missed measured formation enthalpies by 0.03 eV per atom and volumes by 1% on average. Its competing phases and elements may have used any of our builds. Put on one zero, their energies agreed within 0.13 meV per atom in nine of ten, but about one magnetic run in fifty ended in another state."}, "notes": ["A learned potential took the relaxation's first steps, and DFT finished it. No distortion of lower symmetry was looked for, except any that an order of spins or orbitals brings, so the crystal may be unstable against one.", "The hull is built from a list of measured and predicted phases of these elements, in the same method. Most of those were relaxed by a learned potential and then loosely by DFT, which in a few left the potential's cell as it was.", "The energies of the metals with a U, and of O₂, F₂ and Cl₂, each have a shift that is fitted to measured formation enthalpies.", "A label such as P1 counts that element's sites, in the structure's order.", "The formation energy is relative to hcp Mg, V's fitted energy, black P (measured enthalpies usually start from red P or else from white P, which lies higher) and O₂'s fitted energy.", "The relaxed crystal is itself among the listed phases, one from the Materials Project.", "In our tests on oxides, the gap in r²SCAN with a U missed measured ones by 0.5 eV on average, and was about as often too wide as too narrow.", "r²SCAN+U can choose the wrong magnetic order, or give one to a crystal that really has none."], "structure": {"cell": {"a": 7.021, "b": 8.442, "c": 9.075, "beta": 113.25}, "sites": [["Mg", "4e", 0.1936, 0.0573, 0.315], ["V", "4e", 0.2667, 0.075, 0.8949], ["P", "4e", 0.0293, 0.72, 0.9657], ["P", "4e", 0.4346, 0.7305, 0.2508], ["O", "4e", 0.0186, 0.0897, 0.6598], ["O", "4e", 0.0462, 0.617, 0.3994], ["O", "4e", 0.1219, 0.2229, 0.4511], ["O", "4e", 0.2491, 0.665, 0.0927], ["O", "4e", 0.3829, 0.2356, 0.3009], ["O", "4e", 0.3733, 0.6127, 0.7954], ["O", "4e", 0.4699, 0.6017, 0.3766]], "relaxed_in": "r²SCAN+U (U = 1 eV on V)", "before_relaxation": {"source": "a calculated one from the Materials Project", "space_group": "P2_1/c", "cell": {"a": 7.107, "b": 8.552, "c": 9.182, "beta": 113.23}, "sites": [["Mg", "4e", 0.1979, 0.0585, 0.3183], ["V", "4e", 0.2633, 0.0738, 0.8901], ["P", "4e", 0.0316, 0.7237, 0.9685], ["P", "4e", 0.439, 0.734, 0.2575], ["O", "4e", 0.01, 0.0907, 0.6528], ["O", "4e", 0.0441, 0.6155, 0.3974], ["O", "4e", 0.1213, 0.2262, 0.4505], ["O", "4e", 0.2495, 0.6752, 0.0998], ["O", "4e", 0.382, 0.2376, 0.2978], ["O", "4e", 0.3861, 0.6111, 0.8099], ["O", "4e", 0.4737, 0.6005, 0.3779]]}}, "values": {"formation_energy_eV_per_atom": -2.667, "energy_above_hull_meV_per_atom": 9, "band_gap_eV": 3.17, "gap_is_direct": true, "least_direct_gap_eV": 3.17, "density_g_per_cm3": 3.35, "volume_Å3_per_atom": 11.23, "magnetic_order": "antiferromagnetic", "kind_of_order_is_decided_in_this_method": true, "net_moment_μB_per_formula_unit": 0.0, "dimensions_of_bonding": 3, "is_polar": false, "nearest_neighbours_Å": {"P–O": 1.5, "Mg–O": 1.96, "V–O": 2.12}, "neighbours": {"Mg": "5 O at 1.96 to 2.07 Å", "V": "6 O at 2.12 to 2.25 Å [VO₆ octahedron, angles 77 to 113°]", "P1 and P2": "4 O at 1.50 to 1.61 Å", "O1, O2, O3 and O5": "1 P at 1.52 to 1.53 Å, 1 Mg at 2.02 to 2.07 Å and 1 V at 2.12 to 2.25 Å", "O4": "2 P at 1.59 and 1.61 Å (139° apart)", "O6": "1 P at 1.50 Å and 1 Mg at 1.96 Å", "O7": "1 P at 1.52 Å and 2 V at 2.12 and 2.18 Å"}, "shortest_distances_of_other_pairs_Å": {"Mg–V": 3.18, "V–V": 3.32}, "lowest_mixture_of_other_formulas": [{"formula": "Mg3V4(PO4)6", "space_group": "P-1", "share_of_atoms": 0.673, "formation_energy_eV_per_atom": -2.71, "structure_is_from": "the Materials Project"}, {"formula": "Mg2P2O7", "space_group": "P2_1/c", "share_of_atoms": 0.2, "formation_energy_eV_per_atom": -2.866, "structure_is_from": "the Materials Project"}, {"formula": "VPO4", "space_group": "Cmcm", "share_of_atoms": 0.109, "formation_energy_eV_per_atom": -2.574, "structure_is_from": "the Materials Project"}, {"formula": "P", "share_of_atoms": 0.018}], "energy_above_that_mixture_meV_per_atom": 9}, "notes_on_the_results": {"notes": ["Through its 5 O, Mg shares edges with 2 V, and corners with 5 P. Through its 6 O, V shares edges with 2 Mg and 1 V, and corners with 6 P. Through its 4 O, P1 shares corners with 3 Mg, 3 V and 1 P (P–O–P 139°). Through its 4 O, P2 shares corners with 2 Mg, 3 V and 1 P (P–O–P 139°).", "Another structure of this formula, one from the Materials Project in space group P-1, lies 9 meV per atom above the crystal.", "Occupations of the d shells' natural orbitals, out of 1 for each spin, with U = 1 eV on V: V, majority 0.99 × 3, 0.13, 0.11 and minority 0.11, 0.10, 0.03 × 3.", "The band gap is direct, at Γ."]}, "run_times": {"relaxation_and_ground_state": ["The learned potential PET-OMat, first guess at the structure, which DFT may not use (44 atoms): 13 s on 4 vCPUs (Intel Xeon).", "r²SCAN+U single point, 20 runs: from 7 s (44 atoms, 24 k-points, light settings) to 90 s (44 atoms, 72 k-points, spin-polarised) on 16 vCPUs (AMD EPYC), summing to 8.1 min.", "r²SCAN+U relaxation, 2 runs (44 atoms, 24 k-points, spin-polarised): 37 s (7 steps) and 54 s (5 steps) on 16 vCPUs (AMD EPYC).", "r²SCAN+U single point with band energies, 2 runs (44 atoms, 72 k-points, spin-polarised): 70 s (bands at 5 k-points) and 2.2 min (bands at 73 k-points) on 16 vCPUs (AMD EPYC).", "Together these used 3.5 vCPU-hours."]}}